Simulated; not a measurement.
{"material": "amorphous C₈₃Si₁₇ at 2.499 g/cm³", "nominal_atomic_percent": {"C": 83.0, "Si": 17.0}, "how_its_cells_were_made": "Learned potentials (NEPs) cooled 6 melts of about 100 atoms (starting temperature 4100 to 4800 K) at 36 to 670 K/ps, at the stated density. Of several coolings of each, the amorphous one of lowest energy was annealed by the learned potential PET-MAD. The amorphous ones were 5 from NEP89. VASP, in r²SCAN+rVV10 without spin, then relaxed each glass's atoms at 0 K. Springs hindered gas molecules from forming while it was hot. The density is an input. So fast a quench leaves far more dangling bonds than a real film has, and the composition may really crystallise or unmix.", "remarks": ["Some of these results are doubtful; see the notes after them."], "cell": "Number 2 of 5. One cell's values scatter about the glass's.", "atoms_in_the_cell": {"C": 83, "Si": 17}, "structure": {"method": "A learned potential's quench, last relaxed in r²SCAN+rVV10 by our DFT code.", "cubic_cell_side_angstrom": 9.932, "positions_angstrom": {"C": [[0.75, 2.33, 8.13], [6.49, 1.26, 1.85], [5.46, 7.66, 0.23], [5.5, 5.44, 6.73], [5.5, 1.92, 8.39], [4.89, 3.1, 5.55], [9.78, 8.04, 9.06], [4.72, 0.87, 3.74], [4.63, 5.93, 3.49], [6.56, 5.79, 2.02], [7.5, 0.29, 3.94], [6.95, 5.79, 0.64], [2.85, 8.56, 0.62], [7.12, 3.71, 5.04], [6.54, 6.83, 9.72], [5.23, 5.07, 4.37], [6.12, 7.61, 7.41], [5.46, 2.2, 9.75], [7.51, 0.56, 2.49], [6.76, 2.1, 0.57], [3.4, 3.06, 2.75], [4.27, 2.4, 1.91], [1.07, 6.02, 2.22], [1.62, 5.8, 9.5], [3.09, 1.79, 8.36], [3.85, 8.79, 5.66], [8.9, 3.07, 1.12], [3.22, 6.41, 3.64], [2.92, 6.43, 5.18], [9.82, 3.22, 7.35], [5.22, 1.47, 2.49], [6.59, 4.7, 4.16], [1.46, 5.32, 6.88], [8.61, 2.66, 6.7], [3.02, 2.28, 9.7], [6.17, 2.71, 5.37], [1.05, 6.32, 0.67], [0.05, 3.86, 1.64], [2.48, 4.09, 2.28], [4.24, 2.4, 0.47], [0.72, 7.22, 3.32], [1.71, 8.43, 3.38], [6.63, 6.63, 8.35], [1.89, 5.95, 8.21], [9.93, 7.21, 0.3], [7.31, 5.17, 3.06], [7.24, 4.55, 0.08], [7.84, 1.56, 9.51], [8.35, 3.63, 5.63], [1.67, 9.29, 1.02], [5.14, 6.78, 6.62], [1.71, 2.54, 0.36], [4.75, 4.56, 5.77], [2.32, 5.38, 2.75], [1.47, 6.57, 5.73], [0.54, 6.45, 4.59], [1.29, 7.94, 6.44], [9.46, 5.55, 4.54], [8.74, 5.54, 3.17], [8.92, 7.82, 1.02], [0.55, 1.89, 9.55], [6.48, 5.32, 7.84], [3.41, 8.58, 9.21], [9.34, 4.59, 5.59], [9.83, 5.05, 2.31], [3.85, 7.31, 6.12], [0.29, 4.41, 6.71], [1.44, 3.47, 1.36], [4.83, 8.49, 9.19], [8.48, 9.61, 7.11], [3.54, 7.9, 1.63], [8.71, 8.84, 9.88], [8.94, 0.34, 4.33], [5.3, 6.3, 2.3], [9.13, 2.02, 0.21], [1.93, 1.91, 7.53], [4.75, 7.24, 1.36], [6.98, 4.28, 8.63], [4.33, 1.51, 7.75], [1.19, 9.39, 2.3], [3.12, 7.87, 3.04], [7.51, 3.4, 0.96], [5.72, 8.92, 8.09]], "Si": [[6.93, 8.38, 4.01], [9.46, 0.34, 2.63], [1.65, 1.49, 5.73], [2.01, 9.17, 5.24], [7.62, 8.05, 6.23], [9.6, 8.08, 7.26], [2.88, 4.65, 5.67], [0.46, 9.83, 9.71], [8.79, 7.51, 2.83], [9.28, 0.95, 5.98], [4.89, 0.03, 6.73], [4.54, 8.91, 3.94], [2.66, 7.63, 7.71], [3.49, 2.35, 4.49], [7.25, 2.57, 8.01], [6.14, 0.95, 4.99], [7.54, 9.74, 8.74]]}}, "density": {"method": "It's an input.", "g_per_cm3": 2.5}, "pressure": {"method": "The static pressure at that density, in r²SCAN+rVV10 by our DFT code.", "known_error": "It was within 1.5 GPa of VASP's in 19 films. It depends on the quench, and isn't a prediction of a deposited film's stress.", "gpa": 1.4}, "thermal_conductivity": {"method": "Calculated by the harmonic theory of Allen and Feldman, in r²SCAN+rVV10 without spin, by our plane-wave PAW DFT code. That relaxed the cell's atoms again at its volume, to 0.003 eV/Å, and found its force constants by perturbation theory, at 500 eV and the k-point (¼, ¼, ¼). They were interpolated to 4×4×4 wavevectors. The long-ranged forces of the Born charges are left out in this cell, where the filled and empty levels at that k-point, which may be a defect's, lie within 0.5 eV, and the levels there are smeared by 0.05 eV. A mode's diffusivity sums its couplings to the others by the heat flux, and we gave that sum's delta function a Gaussian's standard deviation of 2.3 meV, which is four spacings of the lower half of the modes. The modes have Bose–Einstein statistics, and the structure is frozen at every temperature. Anharmonicity, the long free paths of sound waves, any electrons' heat and a film's interfaces are left out.", "known_error": "It failed its check, and can read far too low. For 17 films of silicon nitride, silicon and carbon at room temperature, it gave a median 0.7 of the measured value, and 0.4 to 1.0 for eight in ten. It told them apart no better than one constant does. Hydrogenated silicon came out at a third of the measured value, and a bulk diamond-like carbon at under a tenth. Three carbon films read 0.8 to 1.5 at room temperature, and 0.4 to 0.9 at 100 K.", "cautions": ["Some of these results are doubtful; see the notes after them."], "at_300_k_w_per_m_k": 1.26, "along_x_y_and_z_at_300_k_w_per_m_k": [1.52, 0.866, 1.4], "by_temperature_w_per_m_k": {"100 K": 0.408, "150 K": 0.684, "200 K": 0.921, "250 K": 1.11, "300 K": 1.26, "400 K": 1.47, "500 K": 1.6, "600 K": 1.69}, "notes_on_the_results": {"cautions": ["In this cell, halving or doubling the Gaussian changes the value at 100 K by 20%."]}}, "notes_on_the_results": {"remarks": ["1 of the 6 melts ended with crystallites or stacked layers, and is left out."]}, "run_times": ["r²SCAN+rVV10 relaxation, perturbation theory and Allen–Feldman sums in our DFT code (100 atoms): 432 s on 16 vCPUs (AMD EPYC)."]}